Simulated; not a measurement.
{"formula": "Fe7Rh", "space_group": "Im-3m", "property": "electric field gradients and quadrupole couplings", "method": {"name": "r²SCAN", "program": "dft", "known_error": "In our tests on 74 crystals, none a known magnet or with a U, 83 quadrupole couplings lay typically 10% from the measured ones, but small ones can be far off, and in four salts with nearly degenerate d orbitals Fe's Mössbauer splittings were mostly 1.6 to 3 times too large."}, "notes": ["The gradients are for atoms at rest. Vzz is the tensor's principal value of largest size. A site's number counts its element's sites in the structure's order.", "The gradients are those of the magnetic state, whose order, uneven filling of the orbitals or slight distortion can give a site a gradient or an asymmetry that the structure's symmetry forbids. Where it makes a site's atoms differ, the largest is given.", "The remaining notes are on the crystal's structure and ground state.", "r²SCAN puts the magnetic metals Cr, Fe and Co too low in energy beside many of their compounds, so one that has been made can seem unstable, most of all where that element is among its competing phases.", "r²SCAN can give a metal moments that are too large, or that the real one lacks, and can choose the wrong order."], "caution": "The crystal's structure or ground state is in some doubt; see the notes after the results.", "structure": {"cell": {"a": 5.794}, "sites": [["Fe", "6b", 0, 0.5, 0.5], ["Fe", "8c", 0.25, 0.25, 0.25], ["Rh", "2a", 0, 0, 0]], "relaxed_in": "r²SCAN", "starting_structure": "a calculated one, made by putting other elements into a structure from the Materials Project or the Crystallography Open Database and relaxing it with the learned potential PET-OMat"}, "values": {"sites": {"Fe1": {"Vzz_1e21_V_per_m2": 0.79, "asymmetry": 0.0, "Vzz_axis": "along ⟨100⟩"}, "Fe2": {"Vzz_1e21_V_per_m2": 1.17, "asymmetry": 0.0, "Vzz_axis": "along ⟨111⟩ (towards a neighbouring Rh)"}, "Rh": {"Vzz_1e21_V_per_m2": 0.0}}}, "ground_state": {"method": "r²SCAN", "program": "dft", "energy_above_hull_meV_per_atom": 7, "magnetic_order": "ferromagnetic"}, "notes_on_the_results": {"notes": ["By Löwdin's projections, Fe1's d orbitals hold 6.78 electrons, and dxy + dx²−y² − (dxz + dyz)/2 − dz² is 0.00, with z along the axis of Vzz; Fe2's d orbitals hold 6.69 electrons, and dxy + dx²−y² − (dxz + dyz)/2 − dz² is +0.14, with z along the axis of Vzz. These counts move charge from anions to cations, so they compare only between sites with like neighbours, and to about 0.03 electron. A positive imbalance makes Vzz more positive, but uneven p orbitals, which aren't counted, often outweigh it.", "The remaining notes are on the crystal's structure and ground state.", "The ground state leaves out spin–orbit coupling, which is strong on Rh, and can change or remove the moments, and with them the order and any gap."]}, "run_times": {"this_property": ["r²SCAN single point with electric field gradients (8 atoms, 16×16×16 k-mesh, spin-polarised): 21 s on 16 vCPUs (AMD EPYC).", "r²SCAN single point with electric field gradients (8 atoms, 13×13×13 k-mesh, spin-polarised): 51 s on 4 vCPUs (AMD EPYC).", "r²SCAN single point (8 atoms, 10×10×10 k-mesh, spin-polarised): 39 s on 4 vCPUs (AMD EPYC).", "Together these used 12 vCPU-minutes."]}}